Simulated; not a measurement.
{"formula": "Fr2CrCl5·4H2O", "space_group": "C2/c", "property": "electric field gradients and quadrupole couplings", "method": {"name": "r²SCAN+U (U = 1 eV on Cr)", "program": "dft", "known_error": "In our tests on 74 crystals, none a known magnet or with a U, 83 quadrupole couplings lay typically 10% from the measured ones, but small ones can be far off, and in four salts with nearly degenerate d orbitals Fe's Mössbauer splittings were mostly 1.6 to 3 times too large."}, "notes": ["The gradients are for atoms at rest. Vzz is the tensor's principal value of largest size. A coupling is the size of eQVzz/h, for the isotope's tabulated quadrupole moment Q (Stone, IAEA, INDC(NDS)-0833, 2021). A site's number counts its element's sites in the structure's order.", "We haven't compared a gradient at Fr with measurement, so the known error doesn't cover it.", "The gradients are those of the magnetic state, whose order, uneven filling of the orbitals or slight distortion can give a site a gradient or an asymmetry that the structure's symmetry forbids. Where it makes a site's atoms differ, the largest is given. An NQR line leaves out the hyperfine field of that order, which would split it.", "Our tests had no ²H. Where water or a CH₃, NH₃ or NH₄ group turns, a measured coupling is an average, and can be far smaller.", "The values leave out spin–orbit coupling.", "The remaining notes are on the crystal's structure and ground state.", "Nearly all the compounds of Fr from which the hull is built are copies of like elements' compounds, so a missing competing phase is likelier than usual.", "In our tests on five chlorides and bromides, the gap in r²SCAN with a U was up to 1.5 eV too narrow.", "r²SCAN+U can choose the wrong magnetic order, or give one to a crystal that really has none."], "caution": "Some of these results are doubtful; see the notes after them.", "structure": {"cell": {"a": 19.779, "b": 6.116, "c": 14.239, "beta": 119.14}, "sites": [["Fr", "8f", 0.2021, 0.5111, 0.3289], ["Cr", "4a", 0, 0, 0], ["O", "8f", 0.0296, 0.2866, 0.9634], ["O", "8f", 0.0619, 0.1544, 0.4422], ["H", "8f", 0.0327, 0.235, 0.3746], ["H", "8f", 0.0132, 0.3226, 0.8882], ["H", "8f", 0.1026, 0.2569, 0.4915], ["H", "8f", 0.0834, 0.3403, 0.0059], ["Cl", "4e", 0, 0.4892, 0.25], ["Cl", "8f", 0.1076, 0.0106, 0.1693], ["Cl", "8f", 0.1869, 0.5093, 0.0683]], "relaxed_in": "r²SCAN+U (U = 1 eV on Cr)", "starting_structure": "a guess, made by putting other elements into another crystal's structure, with its cell estimated from like compounds, by learned potentials and a fit to DFT's volumes"}, "values": {"sites": {"Fr": {"Vzz_1e21_V_per_m2": -3.83, "asymmetry": 0.45}, "Cr": {"Vzz_1e21_V_per_m2": 0.98, "asymmetry": 0.8, "isotope": "53Cr", "quadrupole_coupling_size_MHz": 3.55, "highest_NQR_line_MHz": 1.96}, "O1": {"Vzz_1e21_V_per_m2": -14.6, "asymmetry": 0.52, "isotope": "17O", "quadrupole_coupling_size_MHz": 9.01, "highest_NQR_line_MHz": 2.58}, "O2": {"Vzz_1e21_V_per_m2": -13.6, "asymmetry": 0.57, "isotope": "17O", "quadrupole_coupling_size_MHz": 8.45, "highest_NQR_line_MHz": 2.4}, "H1": {"Vzz_1e21_V_per_m2": 3.51, "asymmetry": 0.12, "isotope": "2H", "quadrupole_coupling_size_MHz": 0.242, "highest_NQR_line_MHz": 0.189}, "H2": {"Vzz_1e21_V_per_m2": 3.52, "asymmetry": 0.13, "isotope": "2H", "quadrupole_coupling_size_MHz": 0.244, "highest_NQR_line_MHz": 0.191}, "H3": {"Vzz_1e21_V_per_m2": 3.1, "asymmetry": 0.14, "isotope": "2H", "quadrupole_coupling_size_MHz": 0.214, "highest_NQR_line_MHz": 0.168}, "H4": {"Vzz_1e21_V_per_m2": 3.15, "asymmetry": 0.14, "isotope": "2H", "quadrupole_coupling_size_MHz": 0.218, "highest_NQR_line_MHz": 0.171}, "Cl1": {"Vzz_1e21_V_per_m2": -3.98, "asymmetry": 0.41, "Vzz_axis": "at 87° to the line to its nearest atom, an H", "isotope": "35Cl", "quadrupole_coupling_size_MHz": 7.85, "highest_NQR_line_MHz": 4.04}, "Cl2": {"Vzz_1e21_V_per_m2": 11.4, "asymmetry": 0.03, "Vzz_axis": "towards a neighbouring Cr", "isotope": "35Cl", "quadrupole_coupling_size_MHz": 22.4, "highest_NQR_line_MHz": 11.2}, "Cl3": {"Vzz_1e21_V_per_m2": -2.85, "asymmetry": 0.4, "Vzz_axis": "at 88° to the line to its nearest atom, an H", "isotope": "35Cl", "quadrupole_coupling_size_MHz": 5.63, "highest_NQR_line_MHz": 2.89}}}, "ground_state": {"method": "r²SCAN+U", "program": "dft", "energy_above_hull_meV_per_atom": 0, "magnetic_order": "ferromagnetic", "kind_of_order_is_decided_in_this_method": false}, "notes_on_the_results": {"notes": ["By Löwdin's projections, Cl1's p orbital along the axis of Vzz holds 1.95 electrons, and the two across it 1.86 each on average; Cl2's p orbital along the axis of Vzz holds 1.73 electrons, and the two across it 1.94 each on average; Cl3's p orbital along the axis of Vzz holds 1.95 electrons, and the two across it 1.88 each on average. These counts move charge from anions to cations, so they compare only between sites with like neighbours, and to about 0.03 electron. In our tests such counts followed large changes of a gradient, but not always those of about 10%.", "Where the asymmetry is near 1, Vzz's sign and axis say little.", "The remaining notes are on the crystal's structure and ground state.", "The crystal's relaxation moved far from the starting structure.", "The magnetic order is undecided, since the lowest states are too close to rank with confidence.", "The gap depends on the order: in r²SCAN+U and on the same k-points, another state, with opposed spins and no net moment, has a gap that is 0.10 eV wider."]}, "run_times": {"this_property": ["r²SCAN+U single point with electric field gradients (40 atoms, 60 k-points, spin-polarised): 80 s on 16 vCPUs (Intel Xeon).", "r²SCAN+U single point (40 atoms, 60 k-points, spin-polarised): 73 s on 16 vCPUs (Intel Xeon).", "Together these used 41 vCPU-minutes."]}}